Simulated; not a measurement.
{"formula": "C24H28N4O14", "space_group": "P1", "property": "relaxed structure and formation energy", "method": {"name": "r²SCAN+rVV10", "program": "dft", "known_error": "On molecular and organic crystals with hydrogen in our tests, none with a Hubbard U, it put 14 formation energies 0.1 eV per atom below their measured enthalpies, and made volumes 5% too small, on average. Its competing phases and elements may have used any of our builds. Put on one zero, their energies agreed within 0.13 meV per atom in nine of ten, but about one magnetic run in fifty ended in another state."}, "notes": ["DFT took every step of the relaxation. No distortion of lower symmetry was looked for, except any that an order of spins or orbitals brings, so the crystal may be unstable against one.", "The hull is built from a list of measured and predicted phases of these elements, in the same method. Most of those were relaxed by a learned potential and then loosely by DFT, which in a few left the potential's cell as it was.", "The formation energy leaves out zero-point energy, which matters with so much hydrogen, and in our tests those of compounds rich in N–H bonds lay 0.06 to 0.19 eV per atom below their measured enthalpies.", "The cohesive energy is relative to free atoms, and not to free molecules.", "An organic compound can lie far above the hull and still keep, since its bonds change only over high barriers.", "The groups are judged by their atoms' distances, and leave out bonds to metals.", "A label such as C1 counts that element's sites, in the structure's order.", "The formation energy is relative to graphite, H₂ molecules, O₂ molecules and N₂ molecules.", "Our list of phases has no other structure of this formula, so none was compared."], "caution": "Some of these results are doubtful; see the notes after them.", "values": {"formation_energy_eV_per_atom": -0.448, "energy_above_hull_meV_per_atom": 219, "cohesive_energy_eV_per_atom": 4.87, "band_gap_eV": 1.73, "gap_is_direct": false, "least_direct_gap_eV": 1.84, "density_g_per_cm3": 1.65, "volume_Å3_per_atom": 8.56, "magnetic_order": "none", "covalent_groups_of_non_metals_per_formula_unit": {"C6H8O6": 1, "C6H6N2O": 1, "C6H7O6": 1, "C6H7N2O": 1}, "dimensions_of_bonding": 0, "is_polar": true, "nearest_neighbours_Å": {"H–O": 0.97, "H–N": 1.02, "C–H": 1.08, "C–O": 1.22, "C–N": 1.32, "C–C": 1.35}, "neighbours": {"C1, C5, C7 and C10": "1 O at 1.28 to 1.36 Å and 2 C at 1.35 to 1.50 Å", "C2, C4, C8 and C9": "1 H at 1.08 Å and 2 C at 1.38 to 1.39 Å (C–C–C 119 to 120°)", "C3, C6, C12 and C24": "1 H at 1.10 Å, 1 O at 1.42 to 1.45 Å and 2 C at 1.50 to 1.53 Å", "C11 and C22": "2 H at 1.09 to 1.10 Å (108° apart), 1 O at 1.41 to 1.42 Å and 1 C at 1.52 to 1.53 Å (O–C–C 112 to 113°)", "C13, C16, C19 and C23": "1 H at 1.08 Å, 1 N at 1.33 to 1.34 Å and 1 C at 1.38 to 1.39 Å (N–C–C 120 to 123°)", "C14 and C21": "3 C at 1.38 to 1.49 Å", "C15 and C20": "2 O at 1.22 to 1.38 Å and 1 C at 1.42 to 1.44 Å", "C17 and C18": "1 O at 1.25 Å, 1 N at 1.32 to 1.33 Å and 1 C at 1.48 to 1.49 Å", "H1, H4, H5, H6, H7, H8, H9, H13, H14, H15, H16, H18, H19, H23, H24 and H25": "1 C at 1.08 to 1.10 Å", "H2, H10, H17 and H22": "1 N at 1.02 to 1.03 Å, facing 1 O at 1.81 to 1.89 Å (N–H···O 157 to 167°)", "H3, H20 and H27": "1 O at 0.97 to 0.98 Å, facing 1 O at 1.81 to 1.90 Å (O–H···O 161 to 177°)", "H11, H21 and H28": "1 O at 0.98 to 0.99 Å, facing 1 O at 1.70 to 1.74 Å (O–H···O 157 to 161°)", "H12": "1 O at 1.07 Å, facing 1 N at 1.52 Å (O–H···N 166°)", "H26": "1 N at 1.10 Å, facing 1 O at 1.48 Å (N–H···O 168°)", "O1, O2, O3, O4, O5, O9 and O12": "1 H at 0.97 to 1.07 Å and 1 C at 1.32 to 1.42 Å", "O6, O7, O10, O13 and O14": "1 C at 1.22 to 1.28 Å", "O8 and O11": "2 C at 1.36 to 1.45 Å (108 to 109° apart)", "N1 and N4": "2 H at 1.02 to 1.03 Å (119 to 120° apart) and 1 C at 1.32 to 1.33 Å", "N2": "2 C at 1.33 and 1.34 Å (119° apart)", "N3": "1 H at 1.10 Å and 2 C at 1.33 and 1.34 Å (C–N–C 122°)"}, "lowest_mixture_of_other_formulas": [{"formula": "(NH4)4(CO3)(HCO3)2·H2O", "space_group": "Fmm2", "share_of_atoms": 0.529, "formation_energy_eV_per_atom": -0.915, "structure_is_from": "the Materials Project"}, {"formula": "C", "share_of_atoms": 0.3}, {"formula": "H2O", "space_group": "R-3", "share_of_atoms": 0.171, "formation_energy_eV_per_atom": -1.067, "structure_is_from": "the Materials Project"}], "energy_above_that_mixture_meV_per_atom": 219}, "structure": {"cell": {"a": 5.042, "b": 7.052, "c": 17.073, "alpha": 94.23, "beta": 94.13, "gamma": 96.7}, "sites": [["C", "1a", 0, 0, 0], ["C", "1a", 0.0061, 0.5248, 0.9023], ["C", "1a", 0.0138, 0.9219, 0.1298], ["C", "1a", 0.0489, 0.5236, 0.9833], ["C", "1a", 0.1478, 0.0363, 0.0701], ["C", "1a", 0.1808, 0.4296, 0.3499], ["C", "1a", 0.1953, 0.2346, 0.4689], ["C", "1a", 0.2698, 0.777, 0.5582], ["C", "1a", 0.3129, 0.7876, 0.6396], ["C", "1a", 0.332, 0.3011, 0.5398], ["C", "1a", 0.3447, 0.506, 0.2853], ["C", "1a", 0.3477, 0.3214, 0.4052], ["C", "1a", 0.4629, 0.8669, 0.5156], ["C", "1a", 0.5487, 0.8867, 0.6769], ["C", "1a", 0.5666, 0.4217, 0.5261], ["C", "1a", 0.5815, 0.3387, 0.9097], ["C", "1a", 0.6135, 0.9004, 0.7636], ["C", "1a", 0.7008, 0.4269, 0.7782], ["C", "1a", 0.734, 0.9752, 0.6311], ["C", "1a", 0.7583, 0.8803, 0.0121], ["C", "1a", 0.7672, 0.4317, 0.8645], ["C", "1a", 0.7753, 0.905, 0.2529], ["C", "1a", 0.8529, 0.4273, 0.0235], ["C", "1a", 0.9517, 0.0355, 0.2046], ["H", "1a", 0.0175, 0.3229, 0.3228], ["H", "1a", 0.0941, 0.4321, 0.7529], ["H", "1a", 0.0541, 0.4395, 0.2041], ["H", "1a", 0.1446, 0.0848, 0.2381], ["H", "1a", 0.1286, 0.8064, 0.147], ["H", "1a", 0.1565, 0.5992, 0.8695], ["H", "1a", 0.0915, 0.6963, 0.5283], ["H", "1a", 0.1636, 0.7161, 0.6736], ["H", "1a", 0.2309, 0.5973, 0.0143], ["H", "1a", 0.2189, 0.8912, 0.7877], ["H", "1a", 0.3712, 0.3269, 0.6553], ["H", "1a", 0.4513, 0.2213, 0.0413], ["H", "1a", 0.4323, 0.2099, 0.3701], ["H", "1a", 0.3943, 0.2629, 0.8828], ["H", "1a", 0.4764, 0.4005, 0.2663], ["H", "1a", 0.4441, 0.863, 0.4518], ["H", "1a", 0.4553, 0.8886, 0.8687], ["H", "1a", 0.4702, 0.6372, 0.309], ["H", "1a", 0.5987, 0.8406, 0.2151], ["H", "1a", 0.6563, 0.166, 0.1612], ["H", "1a", 0.8209, 0.0358, 0.361], ["H", "1a", 0.8571, 0.4416, 0.6725], ["H", "1a", 0.8881, 0.7893, 0.2708], ["H", "1a", 0.8782, 0.4211, 0.0867], ["H", "1a", 0.9201, 0.0577, 0.6551], ["H", "1a", 0.8308, 0.0356, 0.5164], ["H", "1a", 0.9047, 0.5328, 0.4089], ["H", "1a", 0.9446, 0.0013, 0.886], ["O", "1a", 0.0574, 0.071, 0.9314], ["O", "1a", 0.0725, 0.5832, 0.3893], ["O", "1a", 0.1803, 0.5532, 0.2202], ["O", "1a", 0.2648, 0.2476, 0.6112], ["O", "1a", 0.372, 0.151, 0.0892], ["O", "1a", 0.4616, 0.4119, 0.7509], ["O", "1a", 0.5651, 0.8226, 0.9654], ["O", "1a", 0.5715, 0.4454, 0.4469], ["O", "1a", 0.6793, 1.0041, 0.318], ["O", "1a", 0.7501, 0.5018, 0.5728], ["O", "1a", 0.765, 0.8326, 0.0879], ["O", "1a", 0.8352, 0.2028, 0.1875], ["O", "1a", 0.853, 0.9216, 0.7907], ["O", "1a", 0.9826, 0.1161, 0.4532], ["N", "1a", 0.4117, 0.8897, 0.8092], ["N", "1a", 0.6244, 0.3354, 0.9874], ["N", "1a", 0.6866, 0.9636, 0.5529], ["N", "1a", 0.9018, 0.4377, 0.7319]], "relaxed_in": "r²SCAN+rVV10", "before_relaxation": {"source": "a measured one from the Crystallography Open Database", "space_group": "P1", "cell": {"a": 5.089, "b": 7.252, "c": 17.168, "alpha": 93.32, "beta": 93.95, "gamma": 97.34}, "sites": [["C", "1a", 0, 0, 0], ["C", "1a", 0.0027, 0.5238, 0.9009], ["C", "1a", 0.0156, 0.9192, 0.1295], ["C", "1a", 0.0466, 0.5242, 0.9814], ["C", "1a", 0.1438, 0.0334, 0.0685], ["C", "1a", 0.1823, 0.4184, 0.3505], ["C", "1a", 0.2013, 0.23, 0.4703], ["C", "1a", 0.2834, 0.7742, 0.5599], ["C", "1a", 0.3222, 0.7851, 0.6406], ["C", "1a", 0.3294, 0.2944, 0.5392], ["C", "1a", 0.3418, 0.4952, 0.2843], ["C", "1a", 0.348, 0.3121, 0.4052], ["C", "1a", 0.4767, 0.864, 0.5166], ["C", "1a", 0.5579, 0.8826, 0.6769], ["C", "1a", 0.5683, 0.4144, 0.5244], ["C", "1a", 0.5843, 0.3383, 0.9094], ["C", "1a", 0.6192, 0.8976, 0.7628], ["C", "1a", 0.7014, 0.4247, 0.7778], ["C", "1a", 0.7428, 0.9704, 0.6293], ["C", "1a", 0.7609, 0.8793, 0.0123], ["C", "1a", 0.7675, 0.4322, 0.864], ["C", "1a", 0.775, 0.901, 0.2515], ["C", "1a", 0.856, 0.4269, 0.0229], ["C", "1a", 0.9492, 0.0298, 0.2027], ["H", "1a", 0.0294, 0.3322, 0.3272], ["H", "1a", 0.0611, 0.442, 0.7519], ["H", "1a", 0.0742, 0.4542, 0.2035], ["H", "1a", 0.1168, 0.0703, 0.2343], ["H", "1a", 0.1271, 0.8246, 0.1447], ["H", "1a", 0.1305, 0.5847, 0.8718], ["H", "1a", 0.1297, 0.7075, 0.5348], ["H", "1a", 0.1931, 0.7283, 0.6704], ["H", "1a", 0.201, 0.5885, 0.0072], ["H", "1a", 0.2597, 0.8794, 0.7881], ["H", "1a", 0.3744, 0.3066, 0.6448], ["H", "1a", 0.414, 0.1975, 0.0487], ["H", "1a", 0.4142, 0.212, 0.3746], ["H", "1a", 0.4263, 0.276, 0.8851], ["H", "1a", 0.4457, 0.4015, 0.265], ["H", "1a", 0.4505, 0.8573, 0.4623], ["H", "1a", 0.4525, 0.9012, 0.8584], ["H", "1a", 0.4643, 0.6034, 0.3048], ["H", "1a", 0.6246, 0.8382, 0.2181], ["H", "1a", 0.6837, 0.1624, 0.1655], ["H", "1a", 0.8053, 0.0477, 0.3453], ["H", "1a", 0.8681, 0.4299, 0.6819], ["H", "1a", 0.8769, 0.8065, 0.2707], ["H", "1a", 0.8864, 0.4254, 0.0769], ["H", "1a", 0.8991, 0.0375, 0.6527], ["H", "1a", 0.923, 0.0755, 0.4936], ["H", "1a", 0.9408, 0.534, 0.407], ["H", "1a", 0.9425, 0.0344, 0.8977], ["O", "1a", 0.0591, 0.0743, 0.9321], ["O", "1a", 0.0856, 0.5701, 0.391], ["O", "1a", 0.1755, 0.546, 0.2216], ["O", "1a", 0.2662, 0.248, 0.6118], ["O", "1a", 0.3681, 0.143, 0.0871], ["O", "1a", 0.464, 0.4118, 0.7509], ["O", "1a", 0.5715, 0.8224, 0.966], ["O", "1a", 0.5736, 0.4329, 0.4455], ["O", "1a", 0.6791, 0.9966, 0.3162], ["O", "1a", 0.7453, 0.4925, 0.5699], ["O", "1a", 0.7679, 0.8292, 0.0878], ["O", "1a", 0.8367, 0.1919, 0.1845], ["O", "1a", 0.8574, 0.916, 0.7904], ["O", "1a", 0.9833, 0.1105, 0.453], ["N", "1a", 0.4209, 0.8921, 0.8084], ["N", "1a", 0.6288, 0.3348, 0.9876], ["N", "1a", 0.7012, 0.9605, 0.5521], ["N", "1a", 0.9, 0.4332, 0.7318]]}}, "measured": ["The calculation began from the structure of COD 7125215 (Wang et al., Chemical communications (Cambridge, England), 2016, doi:10.1039/c6cc07701c)."], "notes_on_the_results": {"notes": ["The strongest bonds, judged by their lengths, form separate C₆H₈O₆, C₆H₇O₆, C₆H₇ON₂ and C₆H₆ON₂ groups, and the shortest contact between those is H–O at 1.48 Å. Between atoms other than H it is O–N at 2.56 Å.", "Started from a learned potential's guess instead, DFT ends with 1 of the 70 atoms over 0.15 Å from the places that are given, by up to 0.48 Å for H. That is 49 meV lower for all 70 atoms together.", "No moments survive from a start with parallel spins.", "The band gap is indirect, from the zone-boundary point k = (0.5, 0, −0.5) to the zone-boundary point k = (0, 0, 0.5). The least direct gap lies at Γ. Here k is in the reciprocal axes of the conventional cell.", "In our tests on crystals of molecules, so narrow a gap in r²SCAN+rVV10 was typically 25 to 40% narrower than HSE06's, which may itself be too narrow."]}, "run_times": {"relaxation_and_ground_state": ["The learned potential PET-MAD, first guess at the structure, which DFT may not use (70 atoms): 77 s on 4 vCPUs (AMD EPYC).", "r²SCAN+rVV10 single point, 2 runs (70 atoms, 18 k-points, spin-polarised): 25 to 28 s each on 16 vCPUs (AMD EPYC).", "r²SCAN+rVV10 relaxation, 6 runs (70 atoms): from 14 s (20 k-points, 2 steps) to 92 s (18 k-points, 10 steps) on 16 vCPUs, summing to 5.3 min.", "r²SCAN+rVV10 single point with band energies, 2 runs (70 atoms, 18 k-points): 23 s (bands at 22 k-points) and 44 s (bands at 70 k-points) on 16 vCPUs (AMD EPYC).", "Together these used 2.0 vCPU-hours."]}}